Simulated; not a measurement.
{"formula": "CuScHfSe4", "space_group": "Imma", "property": "point defect", "of": {"defect": "Sc on Hf's site"}, "method": {"name": "r²SCAN supercell at one k-point, searched from several starting structures in PBEsol, corrected for its size, and set against HSE06's band edges", "program": "VASP 6.6.1, with our DFT code for the band edges and the permittivity, and pydefect 0.10.1 for the correction", "known_error": "This sort of defect wasn't checked systematically, but donors' levels deeper than 0.1 eV were 0.4 eV from measured ones on average, and anion vacancies' 0.6 eV; formation energies were 0.5 eV off for Schottky and Frenkel pairs, nearly all in halides, and a like calculation of neutral oxygen vacancies was 0.8 eV off; those tests had no host whose gap r²SCAN closes."}, "notes": ["Charges from +1 to −1 were calculated, in a supercell of 56 atoms whose images lie 10.9 Å apart. There, at one mean-value k-point, away from Γ, VASP relaxed eight defect structures with PBEsol, and then, with r²SCAN, the best at each charge that the defect held. A relaxation stops, often at its first step in the second functional, once it is predicted to gain under 4 meV more in the first or 8 meV in the second, and that gain is counted. One that runs out of steps may have up to 50 meV left. The size correction (after Kumagai and Oba) uses a static permittivity of 19 to 32 by axis, from our DFT code's perturbation theory with r²SCAN. That functional gives this crystal next to no gap, so the permittivity is a rough one, from a coarse k-mesh that avoids the points of high symmetry.", "Where Sc has a partly filled d or f shell, its levels are less sure, since r²SCAN misplaces such a shell.", "The values leave out spin–orbit coupling.", "The remaining notes are on the crystal's structure and ground state.", "r²SCAN puts Cu's and Ag's filled d levels too high, so such a compound's gap is typically 0.6 to 1.1 eV too narrow, and can close."], "caution": "Some of these results are doubtful; see the notes after them.", "values": {"host_band_gap_eV": 0.59, "stable_charges": [0, -1], "transition_levels": [{"charges": "0/-1", "above_valence_band_eV": 0.01, "below_conduction_band_eV": 0.58, "kind": "shallow acceptor"}], "formation_energy_with_fermi_level_at_valence_band_top_eV": {"0": 0.26, "-1": 0.27}, "formation_energy_with_fermi_level_in_mid_gap_eV": -0.02, "growth_for_these_energies": {"favours_the_defect": "most", "chemical_potentials_from_elements_at_0_K_eV": {"Sc": -4.53, "Hf": -4.17}, "in_equilibrium_with": ["solid CuSe from our own calculations", "solid Sc₂Se₃ from the Materials Project"]}, "opposite_growth": {"chemical_potentials_from_elements_at_0_K_eV": {"Sc": -3.99, "Hf": -3.41}, "in_equilibrium_with": ["elemental Cu", "solid HfSe₂ from the Materials Project"], "adds_to_formation_energy_eV": 0.22}}, "structure": {"cell": {"a": 7.692, "b": 7.707, "c": 10.906}, "sites": [["Cu", "4e", 0, 0.25, 0.6198], ["Sc", "4a", 0, 0, 0], ["Hf", "4c", 0.25, 0.25, 0.25], ["Se", "8h", 0, 0.0066, 0.2494], ["Se", "8i", 0.2443, 0.25, 0.0062]], "relaxed_in": "r²SCAN", "starting_structure": "a calculated one from the Alexandria database"}, "ground_state": {"method": "r²SCAN", "program": "our DFT code", "energy_above_hull_meV_per_atom": 0, "magnetic_order": "none"}, "notes_on_the_results": {"notes": ["Aligned by the mean electrostatic potential, HSE06's valence-band top lies 0.38 eV below r²SCAN's, and its conduction-band bottom 0.18 eV above r²SCAN's, whose gap is 0.02 eV with the supercell's settings. Since its bands meet or nearly do, r²SCAN's edges needn't be the same states as HSE06's, so whatever rests on them is rough. Unless it is said below, a deep level stays put while those edges move, so its depth changes by that edge's shift.", "The level (0/−1) is shallow: no deeper state of its hole was found by a search that began in PBEsol, and a hydrogen-like model with a calculated band mass of 0.36 free-electron masses binds it by under 0.01 eV.", "At a charge of −1, it has 6 Se at 2.69 to 2.72 Å, where Hf had 6 Se at 2.66 to 2.69 Å.", "With the Fermi level less than 0.31 eV below the conduction-band bottom its energy is below zero, so it would form until it had pushed the Fermi level back.", "With so narrow a gap in r²SCAN the bands are far from parabolic, so the band mass is rough, and so is a shallow level's depth. Only the nearest neighbours are listed, so longer bonds may be left out."]}, "run_times": {"this_property": ["Our DFT code, r²SCAN single point (14 atoms, 3×3×3 k-mesh): 18 s on 4 vCPUs (Intel Xeon).", "Our DFT code, HSE06 single point, 2 runs (14 atoms, 48 k-points): 1.9 to 3.6 min each on 16 vCPUs (Intel Xeon).", "Our DFT code, HSE06 single point with band energies (14 atoms, 48 k-points, bands at 4 k-points): 4.6 min on 16 vCPUs (Intel Xeon).", "Our DFT code, r²SCAN single point with band energies (14 atoms, 4×4×4 k-mesh, bands at 4 k-points): 27 s on 4 vCPUs (Intel Xeon).", "Our DFT code, r²SCAN DFPT permittivity and Born charges with their ground state (14 atoms, 3×3×3 k-mesh): 7.3 min on 16 vCPUs (Intel Xeon).", "Our DFT code, r²SCAN DFPT Γ-point phonons with their ground state (14 atoms, 3×3×3 k-mesh): 34 min on 16 vCPUs (Intel Xeon).", "pydefect, finite-size charge corrections, 7 runs: 2 to 3 s each on 4 vCPUs, summing to 18 s.", "Its runs, timed or not, include those on the perfect crystal, and any on an element, but not those behind its hull of competing phases."]}}